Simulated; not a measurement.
{"formula": "YOF", "space_group": "P4/nmm", "property": "electric field gradients and quadrupole couplings", "method": {"name": "r²SCAN", "program": "dft", "known_error": "In our tests on 74 crystals, 83 quadrupole couplings of various elements lay typically 10% from the measured ones, and within 25% four times in five, though small ones can be far off."}, "notes": ["The gradients are for atoms at rest. Vzz is the tensor's principal value of largest size. A coupling is the size of eQVzz/h, for the isotope's tabulated quadrupole moment Q (Stone, IAEA, INDC(NDS)-0833, 2021).", "The remaining notes are on the crystal's structure and ground state.", "A real form can lie above another if it is made at high pressure or temperature. DFT can also misrank two forms, as r²SCAN puts rutile above anatase, and hcp Co above bcc.", "The gap in r²SCAN is typically 20 to 30% too narrow, by our tests."], "structure": {"origin_choice": 2, "cell": {"a": 3.833, "c": 5.45}, "sites": [["Y", "2c", 0.25, 0.25, 0.2113], ["O", "2a", 0.75, 0.25, 0], ["F", "2b", 0.75, 0.25, 0.5]], "relaxed_in": "r²SCAN", "starting_structure": "a calculated one from the Materials Project"}, "values": {"sites": {"Y": {"Vzz_1e21_V_per_m2": 3.88, "asymmetry": 0.0}, "O": {"Vzz_1e21_V_per_m2": 0.28, "asymmetry": 0.0, "Vzz_axis": "along c", "isotope": "17O", "quadrupole_coupling_size_MHz": 0.175, "highest_NQR_line_MHz": 0.053}, "F": {"Vzz_1e21_V_per_m2": -0.46, "asymmetry": 0.0}}}, "ground_state": {"method": "r²SCAN", "program": "dft", "energy_above_hull_meV_per_atom": 17, "magnetic_order": "none"}, "notes_on_the_results": {"notes": ["By Löwdin's projections, O's p orbital along the axis of Vzz holds 1.68 electrons, and the two across it 1.67 each on average. These counts move charge from anions to cations, so they compare only between sites with like neighbours, and to about 0.03 electron. In our tests an imbalance of under 0.2 electron followed the gradient poorly.", "The remaining notes are on the crystal's structure and ground state.", "The crystal lies 17 meV per atom above another structure of this formula, a measured one (COD 2106385) in space group R-3m."]}, "run_times": {"this_property": ["r²SCAN single point with electric field gradients (6 atoms, 490 k-points): 5 s on 4 vCPUs (AMD EPYC).", "r²SCAN single point (6 atoms, 490 k-points): 5 s on 4 vCPUs (AMD EPYC).", "Together these used 40 vCPU-seconds."]}}